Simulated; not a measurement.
{"formula": "RbAmPS4", "space_group": "P2_1/m", "property": "effective masses", "method": {"name": "r²SCAN+rVV10 without spin–orbit coupling or phonons, as the bare bands' conductivity masses, averaged over each edge's carriers at 300 K", "program": "The DFT code and BoltzTraP2 26.3.1"}, "notes": ["A carrier's mass is the harmonic mean over directions.", "The distance to the next band is the least at one k-point, among the states within 0.1 eV of the edge.", "A density-of-states mass is that of one band with both spins which would hold as many carriers.", "The moments are held in their order, which a real crystal may have lost at 300 K. Another order, even of nearly the same energy, can halve or double a heavy mass.", "Values are capped at 50 mₑ. A heavier mass is only rough, and the interpolation's noise can make it far too light.", "In reality an actinide's 5f bands are much changed by spin–orbit coupling and by correlation, which are left out, so the figures for any edge that is made of them are only a rough guide.", "Coordinates of k are in the reciprocal axes of the conventional cell.", "The remaining notes are on the crystal's structure and ground state.", "Nearly all the compounds of Am from which the hull is built are copies of like elements' compounds, so a missing competing phase is likelier than usual.", "A partly filled 5f shell has several states in r²SCAN, and a calculation can end in one that is up to 0.1 eV per atom above the lowest, with another gap and another ranking of the magnetic orders. In our tests against measurement, r²SCAN bound trivalent americium too weakly, by about 0.8 eV for each Am atom, and tetravalent by 0.4. So it can make americium divalent where it really isn't.", "The ground state's moments on americium are the spins alone, without the orbital moments that spin–orbit coupling brings. In trivalent americium, the usual kind, the orbital moment cancels the spin, so americium may really have no moment.", "r²SCAN puts the filled 5f levels of americium too high and the empty ones too low, so the real gap may be much wider than r²SCAN's.", "The ground state's two gaps alone don't show whether spin–orbit coupling has inverted the bands.", "With spin–orbit coupling a gap in r²SCAN+rVV10 is usually too narrow, unless the bands are inverted, so it needn't be nearer the real one than the gap without.", "r²SCAN+rVV10 can choose the wrong magnetic order, or give one to a crystal that really has none."], "caution": "Some of these results are doubtful; see the notes after them.", "values": {"electron_mass_mₑ": 0.74, "electron_masses_by_direction_mₑ": {"along b": 0.53, "along [10−1]": 0.8, "at 23° from [101]": 1.1}, "electron_density_of_states_mass_mₑ": 0.56, "effective_density_of_conduction_states_at_300_K_per_cm3": 1.1e+19, "conduction_bottom_at": "zone-boundary point k = (0.5, 0, 0)", "distance_to_the_next_conduction_band_of_its_spin_eV": 0.41, "distance_to_the_conduction_bottom_of_the_other_spin_eV": 0.03, "hole_mass_mₑ": 5.0, "hole_masses_by_direction_mₑ": {"along b": 1.7, "at 21° from a": "over 50", "along [101]": "over 50"}, "hole_density_of_states_mass_mₑ": 5.0, "effective_density_of_valence_states_at_300_K_per_cm3": 2.8e+20, "valence_top_at": "Γ", "distance_to_the_next_valence_band_of_its_spin_eV": 0.05, "distance_to_the_valence_top_of_the_other_spin_eV": 2.41}, "structure": {"cell": {"a": 6.27, "b": 6.628, "c": 9.086, "beta": 109.36}, "sites": [["Rb", "2e", 0.1914, 0.25, 0.4182], ["Am", "2e", 0.2889, 0.25, 0.965], ["P", "2e", 0.6873, 0.25, 0.8036], ["S", "2e", 0.861, 0.25, 0.0397], ["S", "2e", 0.9003, 0.25, 0.677], ["S", "4f", 0.5182, 0.5012, 0.2411]], "relaxed_in": "r²SCAN+rVV10", "starting_structure": "a guess, made by putting other elements into another crystal's structure, with its cell estimated from like compounds, by learned potentials and a fit to DFT's volumes"}, "ground_state": {"method": "r²SCAN+rVV10", "program": "dft", "energy_above_hull_meV_per_atom": 29, "magnetic_order": "ferromagnetic", "kind_of_order_is_decided_in_this_method": false}, "notes_on_the_results": {"notes": ["Spin–orbit coupling, which is left out, takes much of r²SCAN+rVV10's gap, so the real masses may be far from these, and even several times lighter.", "Holes, whose edge lies at Γ: 1.70 mₑ along b, 90 at 21° from a and 190 along [101], with a harmonic mean of 4.96. Their density-of-states mass, that of one band with both spins which would hold as many carriers as all their valleys do, is 5.05 mₑ. At the edge's own wavevector, the next band of its spin lies 0.19 eV lower. Among the states within 0.1 eV of the edge, that vertical distance falls to about 0.05 eV. The other spin's edge lies about 2.41 eV lower.", "The gap of these bands, 0.37 eV, is well under HSE06's, 1.41, so their edges may be other states than the real ones, or have other shapes.", "The remaining notes are on the crystal's structure and ground state.", "The magnetic order is undecided, since the lowest states are too close to rank with confidence."], "on_the_method": {"known_error": "We have no test on magnets or on bands as narrow as its holes', whose masses depend strongly on the functional, and whose real carriers often hop as small polarons."}}, "run_times": {"this_property": ["r²SCAN+rVV10 single point with band energies, 5 runs (14 atoms, 120 k-points, spin-polarised): from 54 s (bands at 203 k-points) to 2.3 min (bands at 320 k-points) on 16 vCPUs, summing to 7.5 min.", "BoltzTraP2, band interpolation and Boltzmann transport (14 atoms, 18 bands, 470 irreducible k-points): 7 s on 4 vCPUs (AMD EPYC).", "Together these used 2.0 vCPU-hours."]}}